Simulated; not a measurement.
{"formula": "Ca6Bi2AsP", "space_group": "P2_1/c", "property": "point defect", "of": {"defect": "O on As's site"}, "method": {"name": "HSE06 supercell at one k-point, with the atoms held where r²SCAN+rVV10 left them after a search in PBEsol, and corrected for its size", "program": "VASP 6.6.1, with our DFT code for the band gap and the permittivities, and pydefect 0.10.1 for the correction"}, "notes": ["Charges from +1 to −1 were calculated, in a supercell of 60 atoms whose images lie 10.9 Å apart. There, at one mean-value k-point, away from Γ, VASP relaxed eleven defect structures with PBEsol, and then, with r²SCAN+rVV10, the best at each charge that the defect held. A relaxation stops, often at its first step in the second functional, once it is predicted to gain under 4 meV more in the first or 8 meV in the second, and that gain is counted. One that runs out of steps may have up to 50 meV left. The size correction (after Kumagai and Oba) uses a static permittivity of 17 to 25 by axis.", "Only the nearest neighbours are listed, so longer bonds may be left out.", "A shallow level's depth isn't the hybrid's own, since the model takes its mass and permittivity from the study in r²SCAN.", "The remaining notes are on the crystal's structure and ground state.", "Without spin–orbit coupling, the gap in r²SCAN+rVV10 of a compound of Pb, Bi or Po can be far wider than the real one, as it is in PbTe and Bi₂Te₃.", "With spin–orbit coupling a gap in r²SCAN+rVV10 is usually too narrow, so it needn't be nearer the real one than the gap without."], "caution": "Some of these results are doubtful; see the notes after them.", "structure": {"cell": {"a": 7.514, "b": 7.875, "c": 13.065, "beta": 125.12}, "sites": [["Ca", "4e", 0.1447, 0.0444, 0.2525], ["Ca", "4e", 0.2504, 0.6944, 0.054], ["Ca", "4e", 0.3635, 0.1993, 0.0547], ["Bi", "4e", 0.2678, 0.0653, 0.7499], ["As", "2a", 0, 0, 0], ["P", "2d", 0.5, 0, 0.5]], "relaxed_in": "r²SCAN+rVV10", "starting_structure": "a calculated one from the Alexandria database"}, "values": {"host_band_gap_eV": 1.37, "stable_charges": [1, 0], "transition_levels": [{"charges": "+1/0", "above_valence_band_eV": 1.37, "below_conduction_band_eV": 0.0, "kind": "shallow donor"}]}, "ground_state": {"method": "r²SCAN+rVV10", "program": "our DFT code", "energy_above_hull_meV_per_atom": 6, "magnetic_order": "none"}, "notes_on_the_results": {"notes": ["VASP then ran HSE06 on two of the defect's structures and on the perfect cell, with the atoms held. Those are the states that were stable in r²SCAN or might become so, and the hybrid hasn't tested any other charge. The valence-band top is the perfect cell's highest level, moved by r²SCAN's step from its k-point to the true top, and the gap of 1.4 eV is HSE06's by our DFT code. These values leave out spin–orbit coupling, which narrows the ground state's gap by 0.28 eV.", "As the Fermi level rises through the gap, the defect's charge goes from +1 to 0. (+1/0) is shallow: no deeper state of its electron was found, and a hydrogen-like model with a calculated band mass of 0.26 free-electron masses binds it by under 0.01 eV. No negative state was found to be stable in the gap.", "Counting from the valence-band top, the study from r²SCAN+rVV10's energies, in the same gap, has (+1/0) shallow, under 0.01 eV from the conduction-band bottom by a hydrogen-like model.", "At a charge of +1, it has 6 Ca at 2.45 to 2.66 Å, where As had 6 Ca at 2.84 to 2.88 Å, and 2 Ca atoms have moved 0.7 Å off their sites.", "In HSE06 some of the charge is in a band at a charge of 0, so that state is left out.", "At a charge of −1 the extra electrons spread widely from each of the search's usual starting structures that settled in PBEsol, whose conduction band lies too low. So four distorted starting structures were relaxed again at a k-point where that band lies 0.09 eV higher. None gave a settled structure with those electrons localised in the gap. A DX centre isn't ruled out.", "These further numbers aren't settled. A state at a charge of 0 isn't counted, since some of the charge is in a band. If it is counted, then by HSE06's own states, at +1 and 0, (+1/0) lies 0.35 eV inside the conduction band. The energy of so spread an electron depends on the cell. At its one k-point, the perfect crystal's lowest empty level lies 0.61 eV above the conduction-band bottom, and the electron gains up to 0.07 eV by exchange with itself."], "on_the_method": {"known_error": "Twenty donors' levels were 0.13 eV from measured ones on average, but the eight deeper than 0.1 eV were 0.3 off and the worst 1.2."}}, "run_times": {"this_property": ["Our DFT code, r²SCAN single point (20 atoms, 18 k-points): 19 s on 4 vCPUs (AMD EPYC).", "Our DFT code, r²SCAN single point (20 atoms, 72 k-points): 20 s on 16 vCPUs (AMD EPYC).", "Our DFT code, r²SCAN single point with band energies (20 atoms, 18 k-points, bands at 53 k-points): 23 s on 16 vCPUs (AMD EPYC).", "Our DFT code, r²SCAN single point with band energies (20 atoms, 18 k-points, bands at 5 k-points): 26 s on 4 vCPUs (AMD EPYC).", "Our DFT code, HSE06 single point (20 atoms, 24 k-points): 3.4 min on 32 vCPUs (Intel Xeon).", "Our DFT code, r²SCAN single point with band energies (20 atoms, 36 k-points, bands at 4 k-points): 7 s on 16 vCPUs (AMD EPYC).", "Our DFT code, r²SCAN DFPT Γ-point phonons, permittivity and Born charges with their ground state (20 atoms, 36 k-points, further k-points of its own for the field's response): 4.8 min on 16 vCPUs (Intel Xeon).", "pydefect, finite-size charge corrections, 11 runs: 2 to 3 s each on 4 vCPUs, summing to 23 s.", "Its runs, timed or not, include those on the perfect crystal, and the semilocal search for the defect's structures."]}}